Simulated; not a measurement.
{"formula": "Ti8NbBi2", "space_group": "C2/m", "property": "electric field gradients and quadrupole couplings", "method": {"name": "r²SCAN", "program": "dft", "known_error": "In our tests on 74 crystals, none a known magnet or with a U, 83 quadrupole couplings lay typically 10% from the measured ones, but small ones can be far off, and in four salts with nearly degenerate d orbitals Fe's Mössbauer splittings were mostly 1.6 to 3 times too large."}, "notes": ["The gradients are for atoms at rest. Vzz is the tensor's principal value of largest size. A coupling is the size of eQVzz/h, for the isotope's tabulated quadrupole moment Q (Stone, IAEA, INDC(NDS)-0833, 2021, and for Bi arXiv:2503.19488). A site's number counts its element's sites in the structure's order. The gradients are calculated with harder PAW data than usual, which can change the gradients at elements other than Bi by about a tenth.", "Spin–orbit coupling is left out, which can move the gradients at and beside Bi. In our tests it moved some heavy elements' by next to nothing, and Bi's in Bi₂Se₃ by over half.", "The gradients are those of the magnetic state, whose order, uneven filling of the orbitals or slight distortion can give a site a gradient or an asymmetry that the structure's symmetry forbids. Where it makes a site's atoms differ, the largest is given. An NQR line leaves out the hyperfine field of that order, which would split it.", "The remaining notes are on the crystal's structure and ground state.", "r²SCAN can give a metal moments that are too large, or that the real one lacks, and can choose the wrong order."], "caution": "Some of these results are doubtful; see the notes after them.", "structure": {"cell": {"a": 13.765, "b": 4.779, "c": 7.429, "beta": 122.64}, "sites": [["Ti", "4i", 0.0834, 0, 0.4396], ["Ti", "4i", 0.1755, 0, 0.8866], ["Ti", "4i", 0.3731, 0, 0.8374], ["Ti", "4i", 0.4616, 0, 0.2633], ["Nb", "2a", 0, 0, 0], ["Bi", "4i", 0.2773, 0, 0.3431]], "relaxed_in": "r²SCAN", "starting_structure": "a calculated one from the Alexandria database"}, "values": {"sites": {"Ti1": {"Vzz_1e21_V_per_m2": -2.9, "asymmetry": 0.02, "isotope": "49Ti", "quadrupole_coupling_size_MHz": 17.3, "highest_NQR_line_MHz": 3.71}, "Ti2": {"Vzz_1e21_V_per_m2": -4.21, "asymmetry": 0.17, "isotope": "49Ti", "quadrupole_coupling_size_MHz": 25.1, "highest_NQR_line_MHz": 5.37}, "Ti3": {"Vzz_1e21_V_per_m2": -2.97, "asymmetry": 0.8, "isotope": "49Ti", "quadrupole_coupling_size_MHz": 17.7, "highest_NQR_line_MHz": 3.54}, "Ti4": {"Vzz_1e21_V_per_m2": 3.94, "asymmetry": 0.41, "isotope": "49Ti", "quadrupole_coupling_size_MHz": 23.5, "highest_NQR_line_MHz": 4.95}, "Nb": {"Vzz_1e21_V_per_m2": 16.4, "asymmetry": 0.08, "isotope": "93Nb", "quadrupole_coupling_size_MHz": 127, "highest_NQR_line_MHz": 21.2}, "Bi": {"Vzz_1e21_V_per_m2": 5.56, "asymmetry": 0.57, "Vzz_axis": "towards a neighbouring Ti", "isotope": "209Bi", "quadrupole_coupling_size_MHz": 56.7, "highest_NQR_line_MHz": 9.2}}}, "ground_state": {"method": "r²SCAN", "program": "dft", "energy_above_hull_meV_per_atom": 0, "magnetic_order": "antiferromagnetic"}, "notes_on_the_results": {"notes": ["By Löwdin's projections, Bi's p orbital along the axis of Vzz holds 1.27 electrons, and the two across it 1.30 each on average. These counts move charge from anions to cations, so they compare only between sites with like neighbours, and to about 0.03 electron. In our tests an imbalance of under 0.2 electron followed the gradient poorly.", "At Ti1, Ti2, Ti3, Ti4 and Nb, a coarser mesh of k-points may change the gradient by up to a quarter, or by 0.04 × 10²¹ V/m² where it is small.", "Where the asymmetry is near 1, Vzz's sign and axis say little.", "The remaining notes are on the crystal's structure and ground state.", "The crystal's relaxation moved far from the starting structure."]}, "run_times": {"this_property": ["r²SCAN single point with electric field gradients, 2 runs (22 atoms, spin-polarised, 800 eV cutoff): 6.8 min (210 k-points) and 36 min (462 k-points) on 16 vCPUs (AMD EPYC).", "r²SCAN single point (22 atoms, 210 k-points, spin-polarised): 87 s on 16 vCPUs (AMD EPYC).", "Together these used 12 vCPU-hours."]}}